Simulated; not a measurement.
{"formula": "V6FeRu5", "space_group": "Immm", "property": "plasma frequency and Fermi velocity", "method": {"name": "r²SCAN", "program": "The DFT code and BoltzTraP2 26.3.1", "known_error": "In our tests on 28 metals, its plasma frequencies missed the measured ones by 13% in the median and were mostly too high, most of all in the magnets Fe and FeSn, at 1.7 and 2.6 times the measured."}, "notes": ["BoltzTraP2 interpolated the bands from 12926 irreducible k-points. The sums over the Fermi surface are at 300 K, without spin–orbit coupling. The plasma frequency is Drude's, unscreened. All electrons are taken to have one mean free path λ, which isn't calculated. Correlations that make electrons heavier are left out.", "These are the figures of the magnetic order that is given, and can change much with that order.", "The remaining notes are on the crystal's structure and ground state.", "r²SCAN puts the magnetic metals Cr, Fe and Co too low in energy beside many of their compounds, so one that has been made can seem unstable, most of all where that element is among its competing phases.", "r²SCAN can give a metal moments that are too large, or that the real one lacks, and can choose the wrong order."], "structure": {"cell": {"a": 4.21, "b": 5.946, "c": 12.718}, "sites": [["V", "4g", 0, 0.2423, 0], ["V", "8l", 0, 0.2548, 0.3374], ["Fe", "2b", 0, 0.5, 0.5], ["Ru", "2c", 0.5, 0.5, 0], ["Ru", "4i", 0, 0, 0.1703], ["Ru", "4j", 0.5, 0, 0.3324]], "relaxed_in": "r²SCAN", "starting_structure": "a calculated one from the Alexandria database"}, "values": {"plasma_frequency_eV": 4.22, "rms_fermi_velocity_1e5_m_per_s": 3.04, "resistivity_times_mean_free_path_1e-16_ohm_m2": 9.25, "lowest_plasma_frequency_eV": 3.85, "highest_plasma_frequency_eV": 4.43, "resistivity_times_mean_free_path_along_best_axis_1e-16_ohm_m2": 8.01, "resistivity_times_mean_free_path_along_worst_axis_1e-16_ohm_m2": 11.4, "spin_polarisation_of_current_percent": 14}, "ground_state": {"method": "r²SCAN", "program": "dft", "energy_above_hull_meV_per_atom": 41, "magnetic_order": "ferrimagnetic"}, "notes_on_the_results": {"notes": ["The plasma frequency is 4.43 eV along b, 4.36 along a and 3.85 along c, with a root mean square of 4.22.", "The resistivity times λ is 8.01 × 10⁻¹⁶ Ω m² along b, 8.97 along a and 11.4 along c, with a harmonic mean of 9.25.", "The mean plasma frequency is 3.19 eV for the majority spin and 2.77 eV for the minority spin, which add in squares. In these sums the two spins have 0.73 and 0.25 states per eV and atom, with root-mean-square velocities of 2.65 and 3.97 × 10⁵ m/s. With one relaxation time, the current's spin polarisation is 14%, in favour of the majority spin."]}, "run_times": {"this_property": ["r²SCAN single point with band energies, 52 runs (12 atoms, 576 k-points, spin-polarised): from 28 s (bands at 93 k-points) to 52 s (bands at 446 k-points) on 16 vCPUs, summing to 35 min.", "BoltzTraP2, band interpolation and Boltzmann transport, 4 runs (12 atoms): from 6 s (21 bands, 93 irreducible k-points) to 18 s (23 bands, 1,513 irreducible k-points) on 4 vCPUs (AMD EPYC), summing to 38 s.", "BoltzTraP2, band interpolation and Boltzmann transport, 2 runs (12 atoms, 23 bands): 57 s (4,232 irreducible k-points) and 11 min (12,926 irreducible k-points) on 32 vCPUs (AMD EPYC).", "Together these used 16 vCPU-hours."]}}